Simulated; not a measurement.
{"formula": "Na2Ga2GeS6", "space_group": "Fdd2", "property": "lattice thermal conductivity", "of": {"temperature_K": 600}, "method": {"name": "the phonons' Boltzmann equation by relaxation times, with three-phonon and isotope scattering, and wave-like tunnelling between branches, on forces from r²SCAN", "program": "The DFT code and phono3py 4.13, with our own scripts for the force constants", "known_error": "In our tests near 300 K, some in PBEsol, crystals that were too anharmonic for this method or had imaginary modes came out at 0.3 to 4 times the measured value."}, "notes": ["An element's sites are numbered in the order in which the structure lists them.", "Wavevectors q are in the reciprocal axes of the conventional cell.", "The remaining notes are on the crystal's structure and ground state.", "The gap in r²SCAN is typically 20 to 30% too narrow, by our tests."], "caution": "Some of these results are doubtful; see the notes after them.", "values": {"conductivity_W_per_m_K": null}, "structure": {"cell": {"a": 12.588, "b": 22.667, "c": 7.322}, "sites": [["Na", "16b", 0.0834, 0.2049, 0], ["Ga", "16b", 0.1092, 0.1171, 0.538], ["Ge", "8a", 0, 0, 0.2536], ["S", "16b", 0.0502, 0.4251, 0.5806], ["S", "16b", 0.0643, 0.3612, 0.0689], ["S", "16b", 0.1109, 0.2735, 0.6763]], "relaxed_in": "r²SCAN", "starting_structure": "a measured one from the Crystallography Open Database"}, "ground_state": {"method": "r²SCAN", "program": "dft", "energy_above_hull_meV_per_atom": 0, "magnetic_order": "none"}, "notes_on_the_results": {"notes": ["The conductivity isn't settled, since the fitted force constants give imaginary phonons, among them a long sound wave of 7i cm⁻¹ at q = (0, 0, 1/6) (in the Brillouin zone of Fdd2), moving the atoms mostly along b, with 41% of its kinetic energy on S (14% on S2 and 14% on S3), 29% on Ga, 16% on Ge and 15% on Na, which may be the fit's error or a real instability.", "With the imaginary modes simply left out, phono3py gives 0.53 W/(m K) at 600 K, as a mean over directions, with principal values from 0.47 to 0.62. That is by relaxation times and tunnelling, and without four-phonon scattering. It may be far off, and counts as no value. In our test in DFT, five real crystals with modes of up to 110i cm⁻¹ came out at 0.3 to 1.9 times their measured conductivities.", "Its harmonic spectrum, by frozen waves, leaves it unsettled whether any mode is imaginary. The lowest came out at 6i cm⁻¹ at q = (2/3, 0, 0)."]}, "run_times": {"this_property": ["Drawing of randomly displaced supercells: 1 s on 4 vCPUs (AMD EPYC).", "r²SCAN single point, 74 runs: from 6 s (66 atoms, 6 k-points) to 64 s (110 atoms, 6 k-points) on 16 vCPUs, summing to 29 min.", "r²SCAN DFPT permittivity and Born charges with their ground state (22 atoms, 21 k-points, further k-points of its own for the field's response): 15 s on 16 vCPUs (AMD EPYC).", "phono3py, harmonic phonons, after a fit of force constants to given forces (22 atoms, 252 q-points): 2.6 min on 16 vCPUs (AMD EPYC).", "phono3py, phonon Boltzmann transport by relaxation times with three-phonon scattering, after a fit of force constants to given forces (22 atoms, 252 q-points): 3.0 min on 16 vCPUs (AMD EPYC).", "Together these used 9.3 vCPU-hours."]}}